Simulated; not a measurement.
{"formula": "NbIBr3Cl", "space_group": "P-1", "property": "Bader charges", "method": {"name": "r²SCAN+rVV10, with Bader's analysis of the density", "program": "our DFT code", "known_error": "In our tests on over 100 crystals, our DFT code's and VASP's mean charges of an element differed by 0.01 e in the median, and by about 0.3 e at most, in perchlorates, where our DFT code's match a calculation with all the electrons."}, "notes": ["Sites are numbered by element in the order of the structure's list, and are given only where an element's atoms differ by 0.05 e or more.", "A Bader charge is not an oxidation state: in a salt it's usually smaller, and in an alloy it also counts how the atoms share the space.", "Our own script averages the atoms' charges, and gives any maximum of the density on a bond between two like atoms of a non-metal or metalloid to those atoms.", "The values leave out spin–orbit coupling.", "The remaining notes are on the crystal's structure and ground state.", "With spin–orbit coupling a gap in r²SCAN+rVV10 is usually too narrow, so it needn't be nearer the real one than the gap without."], "caution": "The crystal's structure or ground state is in some doubt; see the notes after the results.", "values": {"mean_charges_e": {"Nb": 2.11, "I": -0.24, "Br": -0.45, "Cl": -0.52}, "charges_of_unlike_sites_e": {"Br1": -0.4, "Br2": -0.42, "Br3": -0.52}, "mean_basin_volumes_Å3": {"Nb": 12.4, "I": 43.8, "Br": 34.7, "Cl": 31.1}}, "structure": {"cell": {"a": 6.475, "b": 7.057, "c": 9.781, "alpha": 107.99, "beta": 91.71, "gamma": 113.83}, "sites": [["Nb", "2i", 0.0988, 0.2171, 0.2164], ["I", "2i", 0.4652, 0.597, 0.3348], ["Br", "2i", 0.0817, 0.8127, 0.5716], ["Br", "2i", 0.1329, 0.6193, 0.8632], ["Br", "2i", 0.2458, 0.179, 0.9557], ["Cl", "2i", 0.2861, 0.0059, 0.2427]], "relaxed_in": "r²SCAN+rVV10", "starting_structure": "a calculated one from the Open Quantum Materials Database"}, "ground_state": {"method": "r²SCAN+rVV10", "program": "our DFT code", "energy_above_hull_meV_per_atom": 9, "magnetic_order": "none"}, "notes_on_the_results": {"notes": ["The remaining notes are on the crystal's structure and ground state.", "In our tests on crystals of molecules, so narrow a gap in r²SCAN+rVV10 was typically 25 to 40% narrower than HSE06's."]}, "run_times": {"this_property": ["Our DFT code, r²SCAN+rVV10 single point with Bader charges (12 atoms, 120 k-points): 21 s on 16 vCPUs (Intel Xeon)."]}}